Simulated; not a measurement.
{"material": "amorphous SiO₂/largely crystalline HfO₂ with an oxide layer of 75% Mg and 25% Zr", "family": "dipole layers between amorphous silica and largely crystalline hafnia", "design": {"dopant": "Zr", "codopant": "Mg", "share": 75}, "added_cations_1e14_per_cm2": {"Mg": 5.44, "Zr": 1.81}, "method": "Learned potentials made this structure. NEP89 quenched the two films, and PET-MAD relaxed them, and then, with every mass set to 25 u, melted the middle of the stack at 5000 K, held it at 3200 K for 4.5 ps, cooled it to 1400 K in 9 ps and then to 100 K, and relaxed it. r²SCAN at 500 eV (PAW, Γ point, dipole correction) then relaxed it for up to 12 steps, towards 0.12 eV/Å. Atoms tagged 0 stayed where the potentials put them, and those tagged 2 moved as one body. The undoped stacks' and crystalline oxides' values were calculated beforehand in the DFT code, with the same PAW files. A threshold shift is the vacuum step of a blank, which is the same stack with a layer of HfO₂, less this stack's.", "check_against_measurements": "This method missed its check: for six elements, differences between mean shifts were 0.32 V off, where 0.25 was allowed and predicting no change gives 0.44. That supports a large change's direction, and not its size. The other quantities are unchecked. No measured shift was compared for Zr.", "limits": "There is no silicon channel, gate metal or fixed charge, and the layer was put at the interface by hand. The potentials have no explicit long-range electrostatics. PET-MAD's energies favour large dipoles more than r²SCAN's do, so it probably exaggerates differences between layers. The slab's free faces can set its gap. The melt's height is fixed by an assumed volume for each oxide, which the added thickness mostly repeats.", "note": "This is one small glass. Its step scatters from glass to glass by 0.6 to 1.2 V, depending on the layer, so only the mean of many is a prediction. A state's shares are as the DFT code divides it among the atoms, and another division would give other shares.", "zero_of_the_shifts": "The blank only adds HfO₂ to HfO₂, which should shift nothing, yet its vacuum step lies 0.26 ± 0.05 V from that of the stack with no layer, for an unknown cause. So the zero of these shifts is unsure by about that much, and those from the blank were mostly more negative than the measured ones. This layer's mean shift is negative from the blank and positive from the stack with no layer, so the calculation doesn't show which way it moves a threshold.", "threshold_shift_of_all_cells_V": {"mean": -0.155, "standard_error": 0.074, "cells": 128, "mean_from_the_stack_with_no_layer": 0.11}, "r2SCAN": {"vacuum_step_hafnia_less_silica_eV": -2.006, "slab_gap_eV": 4.0, "highest_filled_state_shares": {"Si": 0.03, "O": 0.95, "Hf": 0.01, "Zr": 0.0, "Mg": 0.01}, "lowest_empty_state_shares": {"Si": 0.0, "O": 0.4, "Hf": 0.6, "Zr": 0.0, "Mg": 0.0}, "threshold_shift_V": -0.076, "largest_force_left_eV_per_angstrom": 0.022, "dopants": {"Mg": {"effective_coordination_number": 4.03, "oxygen_bond_angstrom": 1.996, "share_of_its_oxygens_on_Si": 0.59, "share_of_its_oxygens_on_Hf": 0.59}, "Zr": {"effective_coordination_number": 4.68, "oxygen_bond_angstrom": 2.043, "share_of_its_oxygens_on_Si": 0.2, "share_of_its_oxygens_on_Hf": 0.8}}, "Si_O_Si_bridges": 39, "oxygens_on_one_Si": 18, "O_O_bonds": 0}, "structure_from_the_learned_potentials": {"cell_angstrom": [10.5, 10.5, 28.0], "elements": "Si Si Si O O Si O Si O O O O O Si O Si O Si O O O Si O O Si O O O O O Si Si Si O Si Si O Si O O O O Si O Si O O O O O Si Si O O O Si Si O O O Si O O Si O O O O O O O O Hf O O O Hf O O O O O O O O O O O Hf Hf O O O O Hf O Hf Hf Hf Hf Hf O O O O Hf O Hf O Hf Hf O O O O Hf O O Hf O Hf Hf Hf O O Hf Hf O Hf Hf O O O O Hf O O O O O O O O O O O O Zr Mg O O O Mg Mg Mg O O Zr O Mg O Mg", "tags": "100000100111101010100010000011111100110000011010001111111110111101101000122212212212222111111221112121211212122211211122211221112212212111221221111111111111111111", "positions_angstrom": [[3.801, 6.282, 11.894], [4.351, 6.326, 8.711], [2.448, 8.462, 7.862], [2.838, 4.144, 6.022], [7.627, 9.33, 5.164], [5.653, 1.527, 7.612], [5.155, 0.7, 8.877], [7.677, 0.293, 5.859], [6.146, 0.677, 6.292], [8.263, 7.73, 12.445], [8.654, 0.0, 12.212], [3.812, 6.267, 10.253], [2.379, 6.794, 12.549], [7.079, 5.138, 5.965], [4.649, 3.098, 10.45], [1.261, 4.443, 6.272], [2.003, 3.895, 10.185], [0.442, 7.311, 6.213], [3.952, 10.009, 10.952], [1.574, 8.473, 6.479], [0.241, 3.421, 5.471], [9.214, 2.897, 5.787], [7.032, 8.985, 10.509], [8.537, 1.519, 5.128], [8.112, 7.9, 5.795], [5.745, 7.101, 8.553], [7.882, 7.853, 7.416], [10.353, 6.924, 7.664], [8.77, 5.013, 12.357], [2.752, 1.416, 9.728], [0.184, 7.459, 9.215], [8.281, 1.159, 11.177], [8.202, 7.969, 10.792], [0.698, 6.123, 9.962], [7.291, 6.694, 8.405], [4.309, 4.074, 6.701], [5.948, 3.192, 12.85], [6.066, 2.922, 11.222], [3.362, 9.729, 8.21], [4.557, 2.524, 7.013], [8.149, 4.062, 5.403], [8.451, 0.153, 7.277], [8.473, 1.536, 8.145], [9.672, 8.302, 10.154], [3.771, 0.157, 9.471], [7.405, 5.312, 7.556], [1.427, 8.473, 9.107], [3.285, 7.091, 7.777], [7.002, 2.208, 8.215], [9.685, 7.836, 5.36], [1.586, 6.487, 13.945], [8.701, 4.032, 11.108], [7.942, 6.577, 9.879], [3.925, 4.84, 12.615], [9.8, 4.011, 9.933], [3.83, 1.141, 17.978], [3.055, 2.772, 10.587], [8.906, 1.148, 9.67], [8.824, 2.559, 11.882], [4.376, 4.826, 8.135], [2.857, 4.756, 15.932], [5.021, 7.258, 12.293], [2.249, 3.554, 14.975], [0.738, 4.592, 9.465], [0.984, 4.418, 7.892], [7.017, 5.504, 14.405], [8.536, 7.961, 15.083], [9.368, 2.627, 7.385], [6.649, 1.393, 11.117], [7.318, 6.586, 5.23], [1.026, 5.926, 5.634], [5.529, 4.662, 5.775], [1.035, 6.254, 18.549], [3.913, 6.346, 21.049], [6.4, 1.1, 22.808], [3.913, 9.845, 21.051], [6.959, 9.949, 18.593], [6.442, 6.346, 20.852], [1.195, 6.342, 20.873], [2.194, 4.826, 17.416], [6.399, 4.597, 22.806], [3.6, 1.092, 22.869], [0.424, 5.361, 14.022], [8.84, 8.094, 22.872], [1.154, 4.592, 22.829], [6.4, 8.102, 22.802], [9.169, 2.839, 21.057], [9.764, 0.12, 14.994], [1.16, 9.61, 18.735], [4.02, 8.327, 17.357], [5.147, 8.178, 19.207], [0.111, 4.534, 19.231], [5.668, 4.652, 19.113], [6.442, 9.853, 20.848], [2.452, 6.343, 22.452], [0.276, 0.971, 19.181], [6.354, 2.776, 18.665], [6.3, 5.123, 16.154], [10.287, 1.091, 21.352], [8.214, 9.703, 13.976], [7.693, 9.844, 22.436], [2.407, 7.767, 18.39], [1.196, 9.844, 20.871], [8.418, 9.927, 17.228], [7.182, 0.641, 15.093], [2.451, 2.842, 22.452], [6.168, 9.18, 13.739], [10.284, 4.591, 21.354], [7.771, 8.118, 18.834], [7.692, 6.344, 22.439], [2.451, 9.843, 22.453], [9.169, 9.842, 21.055], [10.421, 6.532, 17.021], [5.116, 1.155, 19.093], [6.444, 2.842, 20.849], [8.793, 1.436, 16.243], [1.655, 0.178, 13.597], [5.682, 9.558, 17.085], [7.692, 2.84, 22.438], [3.6, 8.093, 22.868], [5.031, 4.596, 21.333], [0.936, 2.789, 18.578], [6.377, 6.615, 18.788], [1.197, 2.837, 20.87], [3.915, 2.844, 21.053], [9.025, 7.935, 17.072], [3.973, 3.198, 13.701], [4.354, 1.158, 13.823], [5.03, 8.097, 21.33], [5.032, 1.095, 21.332], [0.024, 2.472, 16.849], [1.156, 8.094, 22.829], [8.838, 4.59, 22.87], [7.649, 6.179, 17.262], [10.285, 8.093, 21.354], [7.763, 1.419, 18.478], [10.46, 8.034, 19.239], [2.835, 2.312, 18.393], [1.156, 1.095, 22.829], [8.842, 1.09, 22.871], [2.629, 6.216, 15.199], [9.17, 6.343, 21.06], [3.599, 4.595, 22.867], [4.438, 4.35, 15.607], [4.558, 1.422, 16.589], [7.145, 3.951, 10.565], [0.436, 9.308, 16.952], [5.208, 10.488, 15.162], [5.527, 9.086, 11.641], [3.086, 10.21, 18.165], [2.84, 2.414, 12.157], [0.721, 7.857, 14.162], [3.048, 0.479, 12.425], [0.227, 3.583, 15.001], [6.549, 7.163, 13.45], [5.082, 6.603, 17.084], [8.896, 2.92, 14.897], [1.232, 9.579, 15.012], [6.891, 3.37, 16.87], [7.77, 3.734, 13.58], [3.403, 9.229, 15.612], [9.327, 6.49, 13.607]]}, "structure_after_r2SCAN": {"cell_angstrom": [10.5, 10.5, 28.0], "elements": "Si Si Si O O Si O Si O O O O O Si O Si O Si O O O Si O O Si O O O O O Si Si Si O Si Si O Si O O O O Si O Si O O O O O Si Si O O O Si Si O O O Si O O Si O O O O O O O O Hf O O O Hf O O O O O O O O O O O Hf Hf O O O O Hf O Hf Hf Hf Hf Hf O O O O Hf O Hf O Hf Hf O O O O Hf O O Hf O Hf Hf Hf O O Hf Hf O Hf Hf O O O O Hf O O O O O O O O O O O O Zr Mg O O O Mg Mg Mg O O Zr O Mg O Mg", "tags": "100000100111101010100010000011111100110000011010001111111110111101101000122212212212222111111221112121211212122211211122211221112212212111221221111111111111111111", "positions_angstrom": [[3.854, 6.279, 11.856], [4.351, 6.326, 8.711], [2.448, 8.462, 7.862], [2.838, 4.144, 6.022], [7.627, 9.33, 5.164], [5.653, 1.527, 7.612], [5.189, 0.67, 8.867], [7.677, 0.293, 5.859], [6.146, 0.677, 6.292], [8.337, 7.662, 12.399], [8.8, -0.11, 12.131], [3.824, 6.278, 10.235], [2.398, 6.663, 12.476], [7.079, 5.138, 5.965], [4.772, 3.056, 10.392], [1.261, 4.443, 6.272], [2.148, 3.956, 10.148], [0.442, 7.311, 6.213], [3.98, 10.026, 10.923], [1.574, 8.473, 6.479], [0.241, 3.421, 5.471], [9.214, 2.897, 5.787], [7.08, 8.962, 10.49], [8.537, 1.519, 5.128], [8.112, 7.9, 5.795], [5.745, 7.101, 8.553], [7.882, 7.853, 7.416], [10.353, 6.924, 7.664], [8.937, 4.901, 12.264], [2.802, 1.452, 9.672], [0.204, 7.433, 9.206], [8.362, 1.055, 11.138], [8.248, 7.943, 10.759], [0.674, 6.091, 9.971], [7.291, 6.694, 8.405], [4.309, 4.074, 6.701], [6.107, 3.134, 12.777], [6.191, 2.846, 11.147], [3.362, 9.729, 8.21], [4.557, 2.524, 7.013], [8.149, 4.062, 5.403], [8.451, 0.153, 7.277], [8.473, 1.536, 8.145], [9.698, 8.295, 10.122], [3.79, 0.164, 9.443], [7.405, 5.312, 7.556], [1.454, 8.438, 9.122], [3.285, 7.091, 7.777], [7.002, 2.208, 8.215], [9.685, 7.836, 5.36], [1.658, 6.457, 13.909], [8.828, 3.91, 11.041], [7.96, 6.552, 9.867], [4.146, 4.85, 12.539], [9.952, 3.849, 9.911], [4.101, 1.03, 17.887], [3.164, 2.794, 10.527], [8.962, 1.108, 9.634], [8.894, 2.451, 11.856], [4.376, 4.826, 8.135], [3.085, 4.73, 15.799], [5.009, 7.329, 12.262], [2.442, 3.539, 14.867], [0.821, 4.572, 9.464], [0.984, 4.418, 7.892], [7.276, 5.503, 14.212], [8.725, 7.87, 15.015], [9.368, 2.627, 7.385], [6.728, 1.295, 11.09], [7.318, 6.586, 5.23], [1.026, 5.926, 5.634], [5.529, 4.662, 5.775], [1.308, 6.131, 18.381], [4.205, 6.198, 20.854], [6.692, 0.952, 22.613], [4.205, 9.697, 20.856], [7.173, 9.836, 18.43], [6.734, 6.198, 20.656], [1.487, 6.194, 20.677], [2.51, 4.751, 17.312], [6.691, 4.449, 22.61], [3.893, 0.944, 22.674], [0.491, 5.352, 14.036], [9.132, 7.946, 22.676], [1.447, 4.444, 22.633], [6.692, 7.954, 22.606], [9.462, 2.691, 20.862], [9.946, 0.019, 14.895], [1.427, 9.481, 18.561], [4.265, 8.225, 17.146], [5.395, 8.05, 19.003], [0.375, 4.407, 19.046], [5.9, 4.509, 18.877], [6.734, 9.705, 20.652], [2.744, 6.195, 22.257], [0.54, 0.841, 19.0], [6.418, 2.636, 18.248], [6.562, 5.088, 15.942], [10.579, 0.943, 21.157], [8.422, 9.594, 13.904], [7.985, 9.696, 22.241], [2.667, 7.68, 18.207], [1.489, 9.696, 20.676], [8.654, 9.819, 17.113], [7.404, 0.584, 14.978], [2.744, 2.693, 22.256], [6.32, 9.155, 13.664], [10.576, 4.442, 21.159], [7.998, 7.996, 18.666], [7.985, 6.196, 22.244], [2.744, 9.695, 22.257], [9.461, 9.694, 20.86], [10.686, 6.407, 16.871], [5.351, 0.916, 18.997], [6.736, 2.694, 20.654], [9.005, 1.357, 16.132], [1.72, 0.253, 13.52], [5.898, 9.485, 16.902], [7.984, 2.692, 22.243], [3.892, 7.945, 22.673], [5.323, 4.447, 21.137], [1.198, 2.664, 18.425], [6.627, 6.481, 18.596], [1.489, 2.689, 20.674], [4.207, 2.696, 20.858], [9.295, 7.836, 16.97], [4.156, 3.195, 13.594], [4.47, 1.148, 13.795], [5.322, 7.949, 21.135], [5.324, 0.947, 21.137], [0.285, 2.356, 16.705], [1.448, 7.946, 22.634], [9.131, 4.442, 22.674], [7.913, 6.041, 17.103], [10.578, 7.945, 21.159], [7.902, 1.355, 18.182], [10.717, 7.906, 19.054], [3.107, 2.206, 18.27], [1.448, 0.947, 22.634], [9.134, 0.942, 22.675], [2.786, 6.193, 15.104], [9.462, 6.195, 20.864], [3.891, 4.447, 22.672], [4.659, 4.341, 15.444], [5.033, 1.521, 16.657], [7.282, 3.849, 10.479], [0.642, 9.197, 16.816], [5.449, 10.454, 15.025], [5.572, 9.125, 11.584], [3.311, 10.129, 17.908], [2.965, 2.444, 12.1], [0.913, 7.884, 14.107], [3.128, 0.52, 12.382], [0.43, 3.529, 14.917], [6.599, 7.132, 13.296], [5.357, 6.546, 16.854], [9.131, 2.832, 14.785], [1.458, 9.58, 14.915], [7.129, 3.31, 16.559], [7.973, 3.568, 13.471], [3.643, 9.208, 15.437], [9.284, 6.318, 13.594]]}, "run_times": ["melt and quench of 2 cells with the learned potential PET-MAD, 64 runs (162 atoms): 2,016 to 4,498 s each on 4 vCPUs (AMD EPYC, Intel Xeon).", "r²SCAN relaxation, 128 runs (162 atoms): 100 to 1,011 s each on 16 vCPUs (AMD EPYC, Intel Xeon).", "HSE06 single point, 4 runs (162 atoms): 415 to 846 s each on 16 vCPUs (AMD EPYC, Intel Xeon)."]}